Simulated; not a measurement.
{"material": "amorphous SiO₂/largely crystalline HfO₂ with an oxide layer of 50% Ge and 50% Nb", "family": "dipole layers between amorphous silica and largely crystalline hafnia", "design": {"dopant": "Nb", "codopant": "Ge", "share": 50}, "added_cations_1e14_per_cm2": {"Ge": 3.63, "Nb": 3.63}, "method": "Learned potentials made this structure. NEP89 quenched the two films, and PET-MAD relaxed them, and then, with every mass set to 25 u, melted the middle of the stack at 5000 K, held it at 3200 K for 4.5 ps, cooled it to 1400 K in 9 ps and then to 100 K, and relaxed it. r²SCAN at 500 eV (PAW, Γ point, dipole correction) then relaxed it for up to 12 steps, towards 0.12 eV/Å. Atoms tagged 0 stayed where the potentials put them, and those tagged 2 moved as one body. The undoped stacks' and crystalline oxides' values were calculated beforehand in the DFT code, with the same PAW files. A threshold shift is the vacuum step of a blank, which is the same stack with a layer of HfO₂, less this stack's.", "check_against_measurements": "This method missed its check: for six elements, differences between mean shifts were 0.32 V off, where 0.25 was allowed and predicting no change gives 0.44. That supports a large change's direction, and not its size. The other quantities are unchecked. No measured shift was compared for Ge. No measured shift was compared for Nb.", "limits": "There is no silicon channel, gate metal or fixed charge, and the layer was put at the interface by hand. The potentials have no explicit long-range electrostatics. PET-MAD's energies favour large dipoles more than r²SCAN's do, so it probably exaggerates differences between layers. The slab's free faces can set its gap. The melt's height is fixed by an assumed volume for each oxide, which the added thickness mostly repeats.", "note": "This is one small glass. Its step scatters from glass to glass by 0.6 to 1.2 V, depending on the layer, so only the mean of many is a prediction. A state's shares are as the DFT code divides it among the atoms, and another division would give other shares.", "zero_of_the_shifts": "The blank only adds HfO₂ to HfO₂, which should shift nothing, yet its vacuum step lies 0.26 ± 0.05 V from that of the stack with no layer, for an unknown cause. So the zero of these shifts is unsure by about that much, and those from the blank were mostly more negative than the measured ones. This layer's mean shift is negative from the blank and positive from the stack with no layer, so the calculation doesn't show which way it moves a threshold.", "threshold_shift_of_all_cells_V": {"mean": -0.135, "standard_error": 0.064, "cells": 125, "mean_from_the_stack_with_no_layer": 0.124}, "r2SCAN": {"vacuum_step_hafnia_less_silica_eV": -1.408, "slab_gap_eV": 3.114, "highest_filled_state_shares": {"O": 0.95, "Si": 0.0, "Hf": 0.03, "Ge": 0.01, "Nb": 0.0}, "lowest_empty_state_shares": {"O": 0.31, "Si": 0.01, "Hf": 0.01, "Ge": 0.0, "Nb": 0.67}, "threshold_shift_V": 0.66, "largest_force_left_eV_per_angstrom": 0.207, "dopants": {"Ge": {"effective_coordination_number": 4.17, "oxygen_bond_angstrom": 1.772, "share_of_its_oxygens_on_Si": 0.07, "share_of_its_oxygens_on_Hf": 0.67}, "Nb": {"effective_coordination_number": 4.75, "oxygen_bond_angstrom": 1.919, "share_of_its_oxygens_on_Si": 0.2, "share_of_its_oxygens_on_Hf": 0.33}}, "Si_O_Si_bridges": 45, "oxygens_on_one_Si": 6, "O_O_bonds": 0}, "structure_from_the_learned_potentials": {"cell_angstrom": [10.5, 10.5, 29.0], "elements": "O Si Si O Si Si O O O O O O O O Si Si O Si O O Si O Si O O O O O O O O O Si Si Si Si O Si O O O O O O O O O Si Si Si O O Si O Si Si Si O O Si O Si O O O O O O O O Si O O O O Hf O Hf Hf O O Hf O O Hf O O O O O O O O O Hf O O O O Hf Hf O Hf Hf Hf O O Hf O Hf O O Hf Hf Hf O Hf O Hf Hf O Hf O O O O O O O O O O O O Hf O O Hf O O Hf Hf O O Ge Nb O O O O O O Nb O Ge O O O O O O Ge O O O O Ge O Nb Nb", "tags": "00111101010010011110101010000111100000111001111110000100010111100000100121211221211121122222111212121221122221222221121211111112212111122221121211111111111111111111111111", "positions_angstrom": [[3.792, 8.636, 7.444], [7.759, 6.128, 5.711], [9.861, 1.297, 9.325], [5.828, 7.954, 12.156], [0.165, 8.707, 8.779], [2.238, 9.348, 10.824], [2.529, 9.743, 5.515], [4.087, 4.93, 9.56], [0.84, 8.974, 7.318], [9.662, 7.445, 8.666], [9.82, 1.981, 7.847], [0.315, 0.647, 5.827], [1.261, 8.389, 9.949], [5.934, 2.507, 5.421], [5.158, 8.145, 8.186], [7.274, 8.473, 12.603], [8.202, 5.443, 13.655], [3.193, 1.041, 8.865], [7.091, 8.625, 14.188], [5.305, 6.587, 7.803], [1.519, 0.696, 13.194], [7.894, 6.068, 7.322], [3.629, 4.742, 11.078], [7.062, 10.428, 5.375], [6.163, 2.888, 9.643], [6.581, 5.103, 5.263], [7.075, 1.338, 7.573], [5.059, 8.904, 5.138], [7.426, 7.683, 5.302], [4.974, 8.065, 9.78], [3.285, 8.541, 11.724], [6.282, 0.315, 9.921], [6.029, 3.189, 11.23], [0.003, 4.905, 5.85], [1.467, 10.311, 6.6], [2.9, 5.617, 5.644], [6.392, 8.9, 7.443], [5.436, 4.038, 5.728], [6.683, 1.911, 12.0], [4.027, 6.163, 11.703], [6.84, 4.581, 11.494], [0.161, 3.307, 5.697], [8.515, 2.015, 5.524], [4.541, 3.554, 11.734], [1.416, 10.195, 11.909], [8.56, 1.406, 10.285], [2.911, 2.24, 9.911], [7.348, 0.704, 11.095], [6.07, 1.494, 8.809], [7.073, 1.446, 5.955], [10.377, 5.223, 7.449], [4.625, 1.343, 8.152], [3.629, 8.592, 5.808], [8.837, 5.263, 9.75], [6.535, 8.962, 5.804], [9.963, 1.967, 6.227], [4.356, 5.309, 8.068], [2.073, 4.292, 11.141], [9.2, 5.596, 5.129], [1.725, 2.701, 10.94], [3.117, 10.224, 9.787], [4.539, 7.649, 11.294], [10.072, 10.185, 9.191], [1.372, 5.433, 5.176], [4.016, 4.548, 5.057], [2.956, 5.472, 7.27], [5.168, 4.098, 7.344], [2.117, 0.875, 7.674], [0.017, 0.572, 13.866], [3.246, 7.139, 5.237], [9.157, 5.873, 8.302], [8.322, 7.368, 11.94], [4.343, 7.494, 23.943], [4.11, 1.851, 16.568], [0.845, 10.308, 23.898], [6.043, 0.125, 19.884], [4.468, 9.091, 20.186], [0.845, 3.688, 22.408], [4.345, 8.94, 22.421], [9.782, 8.322, 14.804], [6.097, 5.103, 21.926], [2.487, 5.159, 19.796], [4.51, 9.165, 16.376], [3.337, 4.604, 16.292], [4.344, 3.687, 22.41], [9.674, 1.434, 18.311], [3.038, 6.807, 18.721], [6.097, 10.353, 21.936], [0.844, 5.054, 23.883], [7.842, 10.307, 23.897], [7.847, 5.054, 23.883], [2.595, 5.102, 21.927], [7.293, 2.337, 17.3], [7.788, 7.861, 16.679], [4.416, 8.237, 18.346], [7.842, 2.25, 23.939], [5.911, 6.903, 18.688], [7.842, 7.494, 23.941], [8.661, 0.045, 15.96], [6.094, 6.35, 23.513], [7.833, 7.904, 18.791], [4.343, 2.248, 23.941], [0.845, 8.941, 22.423], [2.917, 0.198, 16.335], [0.847, 2.717, 18.491], [2.595, 2.573, 22.126], [9.595, 7.827, 22.131], [7.844, 8.941, 22.422], [9.593, 10.354, 21.941], [6.125, 5.112, 19.702], [6.094, 7.827, 22.13], [2.594, 10.354, 21.938], [9.594, 6.348, 23.513], [9.593, 1.106, 23.522], [2.594, 6.349, 23.513], [0.818, 6.575, 20.106], [9.712, 5.324, 19.766], [0.844, 2.25, 23.938], [9.719, 0.044, 19.813], [6.094, 1.102, 23.52], [9.444, 3.841, 18.395], [6.519, 9.4, 15.899], [7.922, 6.314, 20.05], [1.034, 9.89, 16.254], [0.806, 3.93, 20.317], [7.776, 1.193, 19.845], [4.403, 1.144, 19.696], [9.594, 2.575, 22.127], [4.348, 10.306, 23.895], [0.819, 4.913, 14.392], [4.346, 5.053, 23.883], [7.674, 3.758, 20.114], [9.695, 9.081, 18.439], [0.959, 9.253, 20.242], [0.987, 7.902, 18.605], [9.595, 5.102, 21.925], [6.093, 2.574, 22.127], [7.843, 3.689, 22.408], [2.595, 7.828, 22.131], [2.038, 1.127, 17.954], [2.562, 0.242, 19.751], [2.594, 1.104, 23.521], [0.934, 3.112, 16.391], [0.844, 7.494, 23.942], [7.784, 1.612, 15.797], [1.493, 4.844, 16.236], [9.783, 4.266, 12.192], [2.619, 0.457, 14.343], [1.08, 4.982, 18.111], [2.88, 3.419, 18.691], [4.348, 4.55, 20.392], [1.708, 2.142, 12.465], [9.523, 7.052, 16.198], [8.665, 2.692, 14.74], [4.119, 3.348, 17.415], [9.521, 6.73, 18.196], [6.363, 0.767, 15.276], [5.538, 4.128, 18.048], [0.93, 7.022, 16.574], [0.412, 2.204, 10.158], [7.849, 9.208, 20.332], [10.194, 10.006, 15.212], [9.337, 5.269, 15.883], [0.881, 1.308, 20.15], [6.34, 9.493, 18.168], [7.703, 9.914, 11.971], [8.26, 2.558, 18.761], [2.626, 9.276, 18.223], [9.536, 4.26, 14.125], [8.438, 5.484, 11.634]]}, "structure_after_r2SCAN": {"cell_angstrom": [10.5, 10.5, 29.0], "elements": "O Si Si O Si Si O O O O O O O O Si Si O Si O O Si O Si O O O O O O O O O Si Si Si Si O Si O O O O O O O O O Si Si Si O O Si O Si Si Si O O Si O Si O O O O O O O O Si O O O O Hf O Hf Hf O O Hf O O Hf O O O O O O O O O Hf O O O O Hf Hf O Hf Hf Hf O O Hf O Hf O O Hf Hf Hf O Hf O Hf Hf O Hf O O O O O O O O O O O O Hf O O Hf O O Hf Hf O O Ge Nb O O O O O O Nb O Ge O O O O O O Ge O O O O Ge O Nb Nb", "tags": "00111101010010011110101010000111100000111001111110000100010111100000100121211221211121122222111212121221122221222221121211111112212111122221121211111111111111111111111111", "positions_angstrom": [[3.792, 8.636, 7.444], [7.759, 6.128, 5.711], [9.884, 1.317, 9.329], [5.735, 8.258, 12.24], [0.127, 8.723, 8.764], [2.27, 9.314, 10.767], [2.529, 9.743, 5.515], [4.137, 4.929, 9.566], [0.84, 8.974, 7.318], [9.637, 7.451, 8.66], [9.82, 1.981, 7.847], [0.315, 0.647, 5.827], [1.197, 8.42, 9.952], [5.934, 2.507, 5.421], [5.158, 8.145, 8.186], [7.319, 8.427, 12.471], [9.01, 5.665, 13.534], [3.206, 1.008, 8.86], [7.463, 8.462, 14.057], [5.305, 6.587, 7.803], [1.811, 0.736, 13.168], [7.894, 6.068, 7.322], [3.754, 4.734, 11.102], [7.062, 10.428, 5.375], [6.195, 2.854, 9.699], [6.581, 5.103, 5.263], [7.075, 1.338, 7.573], [5.059, 8.904, 5.138], [7.426, 7.683, 5.302], [5.051, 8.054, 9.79], [3.197, 8.343, 11.624], [6.334, 0.27, 9.865], [6.1, 3.077, 11.309], [0.003, 4.905, 5.85], [1.467, 10.311, 6.6], [2.9, 5.617, 5.644], [6.392, 8.9, 7.443], [5.436, 4.038, 5.728], [6.665, 1.733, 12.014], [4.3, 6.113, 11.738], [7.035, 4.35, 11.746], [0.161, 3.307, 5.697], [8.515, 2.015, 5.524], [4.619, 3.519, 11.76], [1.627, 10.287, 11.86], [8.588, 1.439, 10.293], [2.956, 2.177, 9.945], [7.401, 0.632, 11.045], [6.076, 1.489, 8.812], [7.073, 1.446, 5.955], [10.377, 5.223, 7.449], [4.625, 1.343, 8.152], [3.629, 8.592, 5.808], [8.878, 5.199, 9.728], [6.535, 8.962, 5.804], [9.963, 1.967, 6.227], [4.356, 5.309, 8.068], [2.183, 4.311, 11.124], [9.2, 5.596, 5.129], [1.78, 2.725, 10.934], [3.178, 10.143, 9.717], [4.598, 7.655, 11.304], [10.044, 10.202, 9.165], [1.372, 5.433, 5.176], [4.016, 4.548, 5.057], [2.956, 5.472, 7.27], [5.168, 4.098, 7.344], [2.117, 0.875, 7.674], [0.4, 0.544, 13.961], [3.246, 7.139, 5.237], [9.157, 5.873, 8.302], [8.065, 7.203, 11.673], [4.983, 7.514, 23.742], [4.719, 1.804, 16.379], [1.486, 10.328, 23.697], [6.679, 0.114, 19.686], [5.107, 9.086, 20.003], [1.485, 3.709, 22.207], [4.986, 8.96, 22.22], [10.305, 8.257, 14.658], [6.737, 5.124, 21.725], [3.125, 5.165, 19.571], [5.094, 9.172, 16.212], [3.942, 4.55, 16.101], [4.984, 3.708, 22.209], [10.298, 1.417, 18.117], [3.656, 6.796, 18.468], [6.737, 10.373, 21.735], [1.484, 5.074, 23.682], [8.483, 10.328, 23.696], [8.487, 5.075, 23.682], [3.235, 5.122, 21.726], [7.886, 2.287, 17.138], [8.36, 7.779, 16.492], [5.043, 8.226, 18.163], [8.482, 2.27, 23.738], [6.524, 6.888, 18.524], [8.482, 7.515, 23.74], [9.176, -0.038, 15.939], [6.734, 6.37, 23.312], [8.456, 7.88, 18.593], [4.983, 2.268, 23.74], [1.485, 8.962, 22.222], [3.495, 0.17, 16.167], [1.469, 2.714, 18.289], [3.236, 2.594, 21.924], [10.235, 7.847, 21.93], [8.485, 8.961, 22.22], [10.234, 10.374, 21.74], [6.753, 5.092, 19.49], [6.734, 7.847, 21.929], [3.234, 10.375, 21.737], [10.234, 6.369, 23.312], [10.233, 1.127, 23.321], [3.234, 6.37, 23.312], [1.443, 6.606, 19.818], [10.361, 5.333, 19.556], [1.485, 2.27, 23.736], [10.343, 0.043, 19.622], [6.734, 1.123, 23.318], [10.075, 3.823, 18.222], [7.108, 9.372, 15.75], [8.568, 6.3, 19.845], [1.617, 9.689, 16.202], [1.449, 3.959, 20.119], [8.41, 1.185, 19.672], [5.042, 1.132, 19.485], [10.234, 2.595, 21.926], [4.989, 10.326, 23.694], [1.424, 4.814, 14.125], [4.986, 5.074, 23.682], [8.285, 3.739, 19.915], [10.3, 9.057, 18.268], [1.598, 9.262, 20.021], [1.612, 7.954, 18.327], [10.236, 5.122, 21.724], [6.733, 2.595, 21.925], [8.483, 3.709, 22.207], [3.235, 7.848, 21.93], [2.63, 1.095, 17.754], [3.19, 0.253, 19.574], [3.235, 1.125, 23.319], [1.548, 3.068, 16.187], [1.485, 7.514, 23.741], [8.369, 1.568, 15.628], [2.103, 4.812, 16.021], [9.967, 4.05, 12.0], [3.015, 0.495, 14.209], [1.722, 4.932, 17.895], [3.512, 3.381, 18.519], [4.98, 4.566, 20.186], [1.79, 2.22, 12.487], [10.051, 6.887, 15.963], [9.192, 2.679, 14.566], [4.735, 3.31, 17.226], [10.121, 6.691, 17.938], [6.973, 0.719, 15.049], [6.152, 4.116, 17.836], [1.487, 6.879, 16.288], [0.474, 2.195, 10.149], [8.475, 9.202, 20.131], [10.715, 9.877, 15.233], [9.945, 5.073, 15.724], [1.512, 1.323, 19.968], [6.955, 9.456, 17.984], [7.862, 9.824, 11.833], [8.881, 2.544, 18.57], [3.273, 9.284, 18.054], [10.178, 4.18, 13.904], [8.566, 5.353, 11.626]]}, "run_times": ["melt and quench of 2 cells with the learned potential PET-MAD, 64 runs (170 atoms): 2,487 to 5,472 s each on 4 vCPUs (AMD EPYC, Intel Xeon).", "r²SCAN relaxation, 128 runs (170 atoms): 121 to 1,749 s each on 16 vCPUs (AMD EPYC, Intel Xeon).", "HSE06 single point, 4 runs (170 atoms): 461 to 986 s each on 16 vCPUs (AMD EPYC, Intel Xeon)."]}